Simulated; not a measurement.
{"formula": "VSbO2", "space_group": "C2/m", "property": "Bader charges", "method": {"name": "r²SCAN+U (U = 1 eV on V), with Bader's analysis of the density", "program": "our DFT code", "known_error": "In our tests on over 100 crystals, our DFT code's and VASP's mean charges of an element differed by 0.01 e in the median, and by about 0.3 e at most, in perchlorates, where our DFT code's match a calculation with all the electrons."}, "notes": ["A Bader charge is not an oxidation state: in a salt it's usually smaller, and in an alloy it also counts how the atoms share the space.", "Our own script averages the atoms' charges, and gives any maximum of the density on a bond between two like atoms of a non-metal or metalloid to those atoms.", "Electrons between the atoms, as in an electride, count as an atom's unless the density has a maximum there.", "The values leave out spin–orbit coupling.", "The remaining notes are on the crystal's structure and ground state.", "r²SCAN+U can choose the wrong magnetic order, or give one to a crystal that really has none.", "With a U, an order of the d orbitals can distort a crystal far more than it really does."], "caution": "The crystal's structure or ground state is in some doubt; see the notes after the results.", "structure": {"cell": {"a": 5.568, "b": 3.063, "c": 6.753, "beta": 106.02}, "sites": [["V", "2a", 0, 0, 0], ["Sb", "2d", 0, 0.5, 0.5], ["O", "4i", 0.3868, 0, 0.1541]], "relaxed_in": "r²SCAN+U (U = 1 eV on V)", "starting_structure": "a calculated one from the Alexandria database"}, "values": {"mean_charges_e": {"V": 1.88, "Sb": 0.75, "O": -1.31}, "mean_basin_volumes_Å3": {"V": 8.6, "Sb": 21.7, "O": 12.5}}, "ground_state": {"method": "r²SCAN+U", "program": "our DFT code", "energy_above_hull_meV_per_atom": 183, "magnetic_order": "ferromagnetic", "kind_of_order_is_decided_in_this_method": false}, "notes_on_the_results": {"notes": ["The remaining notes are on the crystal's structure and ground state.", "The crystal's relaxation began in space group R-3m with 4 atoms in the primitive cell, and didn't keep that symmetry.", "The magnetic order is undecided, since the lowest states are too close to rank with confidence.", "The crystal comes out as a metal with its U, which suits insulators: a U favours moments, and an order of charges or orbitals that would open a gap can be missed."]}, "run_times": {"this_property": ["Our DFT code, r²SCAN+U single point with Bader charges (4 atoms, 3,840 k-points, spin-polarised): 40 s on 16 vCPUs (AMD EPYC)."]}}